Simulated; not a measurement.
{"formula": "Cs3MgF5", "space_group": "I4/mcm", "property": "relaxed structure and formation energy", "method": {"name": "r²SCAN", "program": "dft", "known_error": "On oxides and halides in our tests, it missed measured formation enthalpies by 0.07 eV per atom and volumes by 1% on average. Its competing phases and elements may have used any of our builds. Put on one zero, their energies agreed within 0.13 meV per atom in nine of ten, but about one magnetic run in fifty ended in another state."}, "notes": ["A learned potential took the relaxation's first steps, and DFT finished it. No distortion of lower symmetry was looked for, except any that an order of spins or orbitals brings, so the crystal may be unstable against one.", "The hull is built from a list of measured and predicted phases of these elements, in the same method. Most of those were relaxed by a learned potential and then loosely by DFT, which in a few left the potential's cell as it was.", "A label such as Cs1 counts that element's sites, in the structure's order.", "The formation energy is relative to bcc Cs, hcp Mg and F₂ molecules.", "Our list of phases has no other structure of this formula, so none was compared.", "The gap of a halide in r²SCAN is typically 25 to 35% too narrow, by our tests."], "values": {"formation_energy_eV_per_atom": -3.187, "energy_above_hull_meV_per_atom": 48, "cohesive_energy_eV_per_atom": 4.09, "band_gap_eV": 5.9, "gap_is_direct": true, "least_direct_gap_eV": 5.9, "density_g_per_cm3": 4.29, "volume_Å3_per_atom": 22.26, "magnetic_order": "none", "dimensions_of_bonding": 3, "is_polar": false, "nearest_neighbours_Å": {"Mg–F": 1.86, "Cs–F": 2.93}, "neighbours": {"Cs1": "10 F (2 at 3.16 and 8 at 3.31 Å)", "Cs2": "8 F (2 at 2.93, 2 at 2.95 and 4 at 3.23 Å)", "Mg": "4 F at 1.86 Å [MgF₄ tetrahedron]", "F1": "6 Cs (4 at 2.93 and 2 at 3.16 Å)", "F2": "1 Mg at 1.86 Å and 5 Cs (1 at 2.95, 2 at 3.23 and 2 at 3.31 Å)"}, "shortest_distances_of_other_pairs_Å": {"Cs–Mg": 3.75}, "lowest_mixture_of_other_formulas": [{"formula": "Cs7Mg4F15", "space_group": "P2_1/c", "share_of_atoms": 0.722, "formation_energy_eV_per_atom": -3.38, "structure_is_by_analogy": true}, {"formula": "CsF", "space_group": "Fm-3m", "share_of_atoms": 0.278, "formation_energy_eV_per_atom": -2.856, "structure_is_from": "the Materials Project"}], "energy_above_that_mixture_meV_per_atom": 48}, "structure": {"cell": {"a": 7.968, "c": 12.624}, "sites": [["Cs", "4a", 0, 0, 0.25], ["Cs", "8h", 0.1789, 0.6789, 0], ["Mg", "4b", 0, 0.5, 0.25], ["F", "4c", 0, 0, 0], ["F", "16l", 0.1318, 0.6318, 0.3385]], "relaxed_in": "r²SCAN", "before_relaxation": {"source": "a calculated one from the Alexandria database", "space_group": "I4/mcm", "cell": {"a": 8.111, "c": 12.881}, "sites": [["Cs", "4a", 0, 0, 0.25], ["Cs", "8h", 0.1824, 0.6824, 0], ["Mg", "4b", 0, 0.5, 0.25], ["F", "4c", 0, 0, 0], ["F", "16l", 0.1307, 0.6307, 0.3388]]}}, "notes_on_the_results": {"notes": ["The relaxed crystal is itself among the listed phases, one from Alexandria.", "No moments survive from a start with parallel spins.", "The band gap is direct, at Γ."]}, "run_times": {"relaxation_and_ground_state": ["The learned potential PET-MAD, first guess at the structure, which DFT may not use (18 atoms): 9 s on 4 vCPUs (Intel Xeon).", "r²SCAN single point, 2 runs (18 atoms): 10 s (5×5×5 k-mesh) and 13 s (3×3×3 k-mesh, spin-polarised) on 4 vCPUs.", "r²SCAN relaxation (18 atoms, 3×3×3 k-mesh, 4 steps): 9 s on 4 vCPUs (Intel Xeon Platinum 8488C).", "r²SCAN single point with band energies, 6 runs (18 atoms, 3×3×3 k-mesh): from 6 s to 30 s (both of those: bands at 6 k-points) on 4 vCPUs, summing to 79 s.", "Together these used 8.0 vCPU-minutes."]}}